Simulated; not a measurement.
{"formula": "C20H12CuN2O4", "space_group": "C2/c", "property": "vacancy", "of": {"defect": "Cu vacancy", "charge": 0}, "method": {"name": "r²SCAN+rVV10 supercell, relaxed in a fixed cell", "program": "dft", "known_error": "In 25 pure metals the vacancy's energy was 0.3 eV from the measured one on average and up to 1.1 eV off, and five vacancies other than O's in compounds with a gap were 0.2 to 1.1 eV too low; no alloy or metallic compound was checked, and of magnetic compounds only two oxides, whose O vacancies were 0.3 and 0.9 eV too high."}, "notes": ["Only the neutral defect was calculated, though in a crystal with a gap a charged one may cost less.", "The remaining notes are on the crystal's structure and ground state.", "r²SCAN binds monovalent Cu in oxides too weakly against divalent Cu and the metal, by about 0.1 eV for each Cu atom in our test against measurement. So it makes Cu₂O unstable against CuO and Cu, though the real one is stable.", "Without a U, the gap in r²SCAN+rVV10 of a compound with moments on an open d shell can be several times too narrow.", "r²SCAN+rVV10 can choose the wrong magnetic order, or give one to a crystal that really has none."], "caution": "The crystal's structure or ground state is in some doubt; see the notes after the results.", "values": {"formation_energy_with_its_atom_put_in_its_element_eV": null, "element_as": null, "change_of_net_moment_muB": null}, "structure": {"cell": {"a": 13.092, "b": 11.524, "c": 12.188, "beta": 111.05}, "sites": [["N", "8f", 0.0955, 0.2374, 0.2201], ["H", "8f", 0.0136, 0.3376, 0.6622], ["H", "8f", 0.0208, 0.3564, 0.4651], ["H", "8f", 0.1076, 0.1879, 0.7978], ["H", "8f", 0.157, 0.1935, 0.3954], ["H", "8f", 0.2249, 0.0646, 0.9586], ["H", "8f", 0.206, 0.4442, 0.6253], ["Cu", "4e", 0, 0.3568, 0.25], ["C", "8f", 0.0321, 0.2921, 0.0175], ["C", "8f", 0.0359, 0.2802, 0.907], ["C", "8f", 0.0991, 0.2222, 0.1105], ["C", "8f", 0.1049, 0.1967, 0.8853], ["C", "8f", 0.1621, 0.1775, 0.3098], ["C", "8f", 0.1706, 0.1274, 0.9741], ["C", "8f", 0.1707, 0.1386, 0.0896], ["C", "8f", 0.175, 0.4892, 0.3203], ["C", "8f", 0.2382, 0.0985, 0.2975], ["C", "8f", 0.2423, 0.0766, 0.188], ["O", "8f", 0.0928, 0.4774, 0.2242], ["O", "8f", 0.1881, 0.4336, 0.4114]], "relaxed_in": "r²SCAN+rVV10", "starting_structure": "a measured one from the Crystallography Open Database"}, "ground_state": {"method": "r²SCAN+rVV10", "program": "dft", "energy_above_hull_meV_per_atom": 228, "magnetic_order": "ferromagnetic", "kind_of_order_is_decided_in_this_method": false}, "notes_on_the_results": {"notes": ["Its energy isn't settled. Of the 37 atoms over 5.0 Å away, it moves 10 by more than the 0.5 Å that is allowed. The largest such move is H's 1.77 Å, so the supercell may be too small for it, or the crystal unstable. With the atom put back, the supercell doesn't return to the crystal's state, but stays 1.13 eV above it. In a supercell of 78 atoms that repeats every 8.7 Å, the calculation gave 4.20 eV for the vacancy, against fcc Cu (space group Fm-3m). That is after 0.13 eV was taken off, by an estimate, for electrons or holes that crowd the bands. Relaxed again without the vacancy, the supercell stays 1.13 eV above the undistorted crystal, so the vacancy is set against the undistorted one, with only 0.05 eV taken off for that. The cell's net moment changed by +0.31 μB. A lone vacancy's energy in this crystal may be very different, so nothing here counts as a value. A learned potential (PET-OMat) gave DFT its first guess.", "The remaining notes are on the crystal's structure and ground state.", "The crystal's relaxation moved far from the starting structure.", "Its cell's c ends 8% shorter than in the measured structure from which it began. The calculation leaves out thermal and zero-point expansion.", "The magnetic order is undecided, since the lowest states are too close to rank with confidence."]}, "run_times": {"this_property": ["The learned potential PET-OMat, relaxations of a supercell with a vacancy (77 atoms, 1 defect position): 6.6 min on 16 vCPUs (AMD EPYC).", "r²SCAN+rVV10 relaxation in a fixed cell, 7 runs (9 k-points, spin-polarised): from 50 s (77 atoms, 7 steps) to 2.6 min (77 atoms, 27 steps) on 16 vCPUs (AMD EPYC), summing to 12 min.", "r²SCAN+rVV10 single point, 10 runs (spin-polarised): from 14 s (78 atoms, 9 k-points) to 47 s (77 atoms, 18 k-points) on 16 vCPUs, summing to 4.9 min.", "Together these used 6.2 vCPU-hours.", "Its runs, timed or not, include those on the perfect crystal, but not any shared ones behind its element's energy."]}}